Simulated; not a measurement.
{"formula": "NiZrSnS3", "space_group": "P2_1/m", "property": "refractive index and optical absorption", "method": {"name": "r²SCAN+rVV10 by independent particles, moved to HSE06's gap, without excitons, local fields, phonons or spin–orbit coupling", "program": "dft"}, "notes": ["The onsets share the error of HSE06's gap. In our tests on eight compounds of Cr, Fe, Co or Ni without moments, HSE06's gap was always wider than the measured one, by 0.5 to 2.3 eV, about as much as it lay above plain r²SCAN's.", "Coordinates of k are in the reciprocal axes of the conventional cell."], "caution": "Some of these results are doubtful; see the notes after them.", "values": {"refractive_index_at_long_wavelengths": 3.59, "electronic_permittivity": 12.9, "refractive_index_at_589_nm": 4.44, "refractive_index_at_589_nm_by_polarisation": {"at 14° from a": 3.67, "along b": 4.35, "at 31° from c": 5.21}, "birefringence_at_long_wavelengths": 0.536, "birefringence_at_589_nm": 1.539, "abbe_number": null, "onset_of_direct_absorption_at_1_per_μm_eV": 1.14, "onset_above_band_gap_eV": 0.38, "onset_of_direct_absorption_at_10_per_μm_eV": 1.68, "direct_absorption_at_589_nm_per_μm": 27, "efficiency_of_an_ideal_solar_cell_0.5_μm_thick_by_direct_absorption_percent": 18.9}, "structure": {"cell": {"a": 7.472, "b": 3.654, "c": 9.31, "beta": 107.64}, "sites": [["Ni", "2e", 0.0533, 0.25, 0.1173], ["Zr", "2e", 0.6854, 0.25, 0.6567], ["Sn", "2e", 0.2047, 0.25, 0.8309], ["S", "2e", 0.0796, 0.25, 0.3615], ["S", "2e", 0.5634, 0.25, 0.3606], ["S", "2e", 0.7634, 0.25, 0.9384]], "relaxed_in": "r²SCAN+rVV10", "starting_structure": "a calculated one from the Alexandria database"}, "ground_state": {"method": "r²SCAN+rVV10", "program": "dft", "energy_above_hull_meV_per_atom": 103, "magnetic_order": "none"}, "notes_on_the_results": {"notes": ["The shift to HSE06's gap, of 0.46 eV, is probably set by d or f levels. It would then be false for the other transitions, and this spectrum far from the real one.", "Every transition is moved up by 0.46 eV, which makes the least direct gap 0.81 eV, as in HSE06. The band gap in HSE06 is 0.76 eV, and without phonons nothing is absorbed between the two.", "The transition across r²SCAN+rVV10's least direct gap, at a point near k = (0.05, 0, −0.29), is forbidden or nearly so: its Kane energy 2|p|²/m is under 0.01 eV. The first transition at that point whose mean Kane energy is 1 eV or more lies 2.74 eV higher.", "Direct absorption that is under 1 per μm, but can still matter in a thick piece, begins at the least direct gap of 0.81 eV.", "Some polarisation reaches 1 per μm at 1.12 eV, and at 1.26 eV all of them do, a spread of 0.14 eV. The first polarisation lies at 47° from c and the last at 24° from a, 85° apart.", "Up to 8 eV, the mean ε₂, smoothed by 0.1 eV, has peaks of 13 at 2.3 eV, 12 at 3.7 eV and 9.9 at 5.4 eV.", "Light of 589 nm lies above the direct gap, so the index there is the real part of a complex one, which we haven't tested and which can change fast with the wavelength. The mean index doesn't rise from 656 nm to 486, where it is 4.34 and 3.60, so it has no Abbe number.", "Sunlight (AM1.5G) offers 57.1 mA/cm² above the band gap of 0.76 eV, of which a film 500 nm thick on a mirror, with no reflection at its front, absorbs 43.5. With only the radiative loss of a perfect absorber with that gap, a film's efficiency would be 18.9%. That is as uncertain as the absorption near the edge.", "The shift exceeds the gap that it corrects, so the strength of the absorption near the edge is uncertain. Local fields would lower the index and the absorption most for light polarised perpendicular to its layers. In our tests on four layered semiconductors, that index less the one within the layers was 0.2 to 0.6 too high, so a large birefringence may be half the real one, and a small one many times too small or of the wrong sign.", "The remaining notes are on the crystal's structure and ground state.", "In r²SCAN+rVV10, a gap as narrow as this crystal's is often half the real one, or less."], "on_the_method": {"known_error": "In our test on pyrite, in which so large a shift was set by d levels, this method put the edge of absorption over 1 eV too high."}}, "run_times": {"this_property": ["HSE06 single point with band energies (12 atoms, 70 k-points, bands at 9 k-points): 48 s on 16 vCPUs (Intel Xeon).", "HSE06 single point (12 atoms, 70 k-points): 26 s on 16 vCPUs (Intel Xeon).", "r²SCAN+rVV10 single point with independent-particle optics (12 atoms, 140 k-points, 70-point k-mesh for the optics, 129 bands, k·p interpolation between the k-points): 28 s on 16 vCPUs (Intel Xeon).", "r²SCAN+rVV10 single point with independent-particle optics (12 atoms, 140 k-points, 1 k-point for the optics, 36 empty bands): 10 s on 16 vCPUs (AMD EPYC).", "Together these used 30 vCPU-minutes."]}}